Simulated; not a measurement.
{"formula": "IrPtGe2", "space_group": "P2_1/m", "property": "plasma frequency and Fermi velocity", "method": {"name": "r²SCAN", "program": "The DFT code and BoltzTraP2 26.3.1", "known_error": "In our tests on 28 metals, its plasma frequencies missed the measured ones by 13% in the median and were mostly too high, most of all in the magnets Fe and FeSn, at 1.7 and 2.6 times the measured."}, "notes": ["BoltzTraP2 interpolated the bands from 430 irreducible k-points. The sums over the Fermi surface are at 300 K, without spin–orbit coupling. The plasma frequency is Drude's, unscreened. All electrons are taken to have one mean free path λ, which isn't calculated. Correlations that make electrons heavier are left out."], "values": {"plasma_frequency_eV": 3.95, "rms_fermi_velocity_1e5_m_per_s": 8.23, "resistivity_times_mean_free_path_1e-16_ohm_m2": 26.6, "lowest_plasma_frequency_eV": 2.81, "highest_plasma_frequency_eV": 5.32, "resistivity_times_mean_free_path_along_best_axis_1e-16_ohm_m2": 14.7, "resistivity_times_mean_free_path_along_worst_axis_1e-16_ohm_m2": 53.6}, "structure": {"cell": {"a": 5.542, "b": 3.686, "c": 6.249, "beta": 90.46}, "sites": [["Ir", "2e", 0.0023, 0.25, 0.2013], ["Pt", "2e", 0.5012, 0.25, 0.2956], ["Ge", "2e", 0.2985, 0.25, 0.9137], ["Ge", "2e", 0.8224, 0.25, 0.5816]], "relaxed_in": "r²SCAN", "starting_structure": "a calculated one from the Open Quantum Materials Database"}, "ground_state": {"method": "r²SCAN", "program": "dft", "energy_above_hull_meV_per_atom": 0, "magnetic_order": "none"}, "notes_on_the_results": {"notes": ["The plasma frequency is 5.32 eV along b, 3.27 along c and 2.81 along a, with a root mean square of 3.95. On their own k-mesh, these sums have 0.14 states per eV and atom at the Fermi level.", "The resistivity times λ is 14.7 × 10⁻¹⁶ Ω m² along b, 38.2 along c and 53.6 along a, with a harmonic mean of 26.6."]}, "run_times": {"this_property": ["r²SCAN single point with band energies, 3 runs (8 atoms, 360 k-points): from 11 s (bands at 155 k-points) to 14 s (bands at 320 k-points) on 16 vCPUs (AMD EPYC), summing to 37 s.", "BoltzTraP2, band interpolation and Boltzmann transport, 2 runs (8 atoms, 3 bands): 5 s (155 irreducible k-points) and 6 s (430 irreducible k-points) on 4 vCPUs (AMD EPYC).", "Together these used 11 vCPU-minutes."]}}